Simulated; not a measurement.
{"formula": "BaC2", "space_group": "I4/mmm", "property": "cell", "units": {"volume": "Å³ per atom", "a": "Å", "c": "Å"}, "notes": ["A calculated cell leaves out zero-point and thermal expansion, unless its method names them.", "The starting structure is a calculated one from the Materials Project, with 3 atoms in the primitive cell.", "A method without structure_from relaxed the crystal itself. Its time sums all of its runs on this crystal, with any search of magnetic orders. A method with structure_from starts from that ground state, whose runs its time leaves out, and so does one with relaxed_again_from, which then relaxes the crystal by its own method. Runs on elements and free atoms, which many crystals share, are mostly left out too. Machines differ, so like runs' times can differ severalfold. K-points are counted before symmetry."], "calculated": {"learned potentials": [{"method": "MACE-MPA-0 (a learned potential that was trained on PBE), at its own relaxed structure and not DFT's", "program": "UPET 0.3.1; MACE 0.3.16; ASE 3.30", "calculation": "a look by learned potentials", "values": {"volume": 22.86}, "vCPU_hours": 0.39, "longest_run": "The learned potentials MACE-MPA-0, PET-MAD, PET-OMat and PET-OMATPES, relaxation in each (5 atoms): 59 s on 4 vCPUs (AMD EPYC)", "time_is_shared_with": ["PET-MAD", "PET-OMATPES", "PET-OMat"]}, {"method": "PET-MAD (a learned potential that was trained on r²SCAN), at its own relaxed structure and not DFT's", "program": "UPET 0.3.1; MACE 0.3.16; ASE 3.30", "calculation": "a look by learned potentials", "values": {"volume": 23.19}, "vCPU_hours": 0.39, "longest_run": "The learned potentials MACE-MPA-0, PET-MAD, PET-OMat and PET-OMATPES, relaxation in each (5 atoms): 59 s on 4 vCPUs (AMD EPYC)", "time_is_shared_with": ["PET-OMATPES", "PET-OMat", "MACE-MPA-0"]}, {"method": "PET-OMat (a learned potential that was trained on PBE), at its own relaxed structure and not DFT's", "program": "UPET 0.3.1; MACE 0.3.16; ASE 3.30", "calculation": "a look by learned potentials", "values": {"volume": 23.45}, "vCPU_hours": 0.39, "longest_run": "The learned potentials MACE-MPA-0, PET-MAD, PET-OMat and PET-OMATPES, relaxation in each (5 atoms): 59 s on 4 vCPUs (AMD EPYC)", "time_is_shared_with": ["PET-MAD", "PET-OMATPES", "MACE-MPA-0"]}, {"method": "PET-OMATPES (a learned potential that was trained on r²SCAN), at its own relaxed structure and not DFT's", "program": "UPET 0.3.1; MACE 0.3.16; ASE 3.30", "calculation": "a look by learned potentials", "values": {"volume": 23.01}, "vCPU_hours": 0.39, "longest_run": "The learned potentials MACE-MPA-0, PET-MAD, PET-OMat and PET-OMATPES, relaxation in each (5 atoms): 59 s on 4 vCPUs (AMD EPYC)", "time_is_shared_with": ["PET-MAD", "PET-OMat", "MACE-MPA-0"]}], "the local density approximation": [{"method": "LDA", "program": "our DFT code", "values": {"volume": 21.5, "a": 4.258, "c": 7.113}, "vCPU_hours": 0.041, "longest_run": "Our DFT code, LDA single point (3 atoms, 128 k-points, spin-polarised): 6 s on 4 vCPUs (Intel Xeon)"}], "GGAs": [{"method": "AM05", "program": "VASP 6.6.1", "values": {"volume": 22.65, "a": 4.345, "c": 7.197}}, {"method": "BLYP", "program": "our DFT code", "values": {"volume": 24.34, "a": 4.476, "c": 7.291}, "vCPU_hours": 0.034, "longest_run": "Our DFT code, BLYP relaxation (3 atoms, 128 k-points, 6 steps): 7 s on 4 vCPUs (Intel Xeon)"}, {"method": "PBE", "program": "VASP 6.6.1", "values": {"volume": 23.27, "a": 4.392, "c": 7.236}}, {"method": "PBE", "program": "our DFT code", "values": {"volume": 23.27, "a": 4.392, "c": 7.237}, "vCPU_hours": 0.04, "longest_run": "Our DFT code, PBE single point (3 atoms, 128 k-points, spin-polarised): 7 s on 4 vCPUs (Intel Xeon)"}, {"method": "PBEsol", "program": "our DFT code", "values": {"volume": 22.23, "a": 4.313, "c": 7.17}, "vCPU_hours": 0.042, "longest_run": "Our DFT code, PBEsol single point (3 atoms, 128 k-points, spin-polarised): 7 s on 4 vCPUs (Intel Xeon)"}, {"method": "PBEsol", "program": "VASP 6.6.1", "values": {"volume": 22.26, "a": 4.315, "c": 7.172}}, {"method": "revPBE", "program": "our DFT code", "values": {"volume": 24.03, "a": 4.449, "c": 7.283}, "vCPU_hours": 0.036, "longest_run": "Our DFT code, revPBE single point (3 atoms, 128 k-points, spin-polarised): 7 s on 4 vCPUs (Intel Xeon)"}, {"method": "RPBE", "program": "our DFT code", "values": {"volume": 24.3, "a": 4.469, "c": 7.3}, "vCPU_hours": 0.04, "longest_run": "Our DFT code, RPBE single point (3 atoms, 128 k-points, spin-polarised): 7 s on 4 vCPUs (Intel Xeon)"}], "GGAs with dispersion forces": [{"method": "BEEF-vdW", "program": "VASP 6.6.1", "values": {"volume": 23.65, "a": 4.42, "c": 7.262}}, {"method": "optB86b-vdW", "program": "VASP 6.6.1", "values": {"volume": 22.54, "a": 4.333, "c": 7.204}}, {"method": "optB88-vdW", "program": "VASP 6.6.1", "values": {"volume": 22.75, "a": 4.35, "c": 7.213}}, {"method": "PBE+D3", "program": "our DFT code", "values": {"volume": 22.69, "a": 4.35, "c": 7.196}, "vCPU_hours": 0.039, "longest_run": "Our DFT code, PBE+D3 single point (3 atoms, 128 k-points, spin-polarised): 7 s on 4 vCPUs (Intel Xeon)"}, {"method": "rev-vdW-DF2", "program": "VASP 6.6.1", "values": {"volume": 22.6, "a": 4.338, "c": 7.207}}, {"method": "revPBE+D3", "program": "our DFT code", "values": {"volume": 22.96, "a": 4.371, "c": 7.209}, "vCPU_hours": 0.04, "longest_run": "Our DFT code, revPBE+D3 single point (3 atoms, 128 k-points, spin-polarised): 7 s on 4 vCPUs (Intel Xeon)"}, {"method": "rVV10", "program": "VASP 6.6.1", "values": {"volume": 23.02, "a": 4.371, "c": 7.231}}, {"method": "vdW-DF-cx", "program": "VASP 6.6.1", "values": {"volume": 22.36, "a": 4.319, "c": 7.193}}, {"method": "vdW-DF2", "program": "VASP 6.6.1", "values": {"volume": 24.2, "a": 4.458, "c": 7.308}}, {"method": "vdW-DF3-opt2", "program": "VASP 6.6.1", "values": {"volume": 22.43, "a": 4.324, "c": 7.196}}], "meta-GGAs": [{"method": "LAK", "program": "VASP 6.6.1", "values": {"volume": 23.58, "a": 4.409, "c": 7.277}}, {"method": "MS2", "program": "VASP 6.6.1", "values": {"volume": 22.88, "a": 4.36, "c": 7.224}}, {"method": "revTPSS", "program": "VASP 6.6.1", "values": {"volume": 23.03, "a": 4.368, "c": 7.244}}, {"method": "r²SCAN", "program": "our DFT code", "values": {"volume": 23.14, "a": 4.378, "c": 7.243}, "vCPU_hours": 0.034, "longest_run": "Our DFT code, r²SCAN single point with band energies (3 atoms, 128 k-points, bands at 37 k-points): 10 s on 4 vCPUs (Intel Xeon Platinum 8124M)"}, {"method": "r²SCAN", "program": "VASP 6.6.1", "values": {"volume": 23.14, "a": 4.378, "c": 7.244}}, {"method": "r²SCAN", "program": "ABINIT 10.8.3", "values": {"volume": 23.62, "a": 4.413, "c": 7.279}}, {"method": "r²SCAN+D3", "program": "our DFT code", "values": {"volume": 22.85, "a": 4.356, "c": 7.225}, "vCPU_hours": 0.041, "longest_run": "Our DFT code, r²SCAN+D3 single point with band energies (3 atoms, 128 k-points, bands at 90 k-points): 8 s on 4 vCPUs (Intel Xeon)"}, {"method": "r²SCAN+D4", "program": "our DFT code", "values": {"volume": 22.93, "a": 4.363, "c": 7.229}, "vCPU_hours": 0.048, "longest_run": "Our DFT code, r²SCAN+D4 single point with band energies (3 atoms, 128 k-points, bands at 90 k-points): 9 s on 4 vCPUs (Intel Xeon)"}, {"method": "r²SCAN+rVV10", "program": "our DFT code", "values": {"volume": 22.76, "a": 4.349, "c": 7.221}, "vCPU_hours": 0.043, "longest_run": "Our DFT code, r²SCAN+rVV10 relaxation (3 atoms, 128 k-points, 6 steps): 9 s on 4 vCPUs (Intel Xeon)"}, {"method": "r²SCAN-L", "program": "VASP 6.6.1", "values": {"volume": 22.75, "a": 4.353, "c": 7.207}}, {"method": "SCAN", "program": "VASP 6.6.1", "values": {"volume": 22.98, "a": 4.367, "c": 7.23}}], "hybrid functionals": [{"method": "B3LYP", "program": "our DFT code", "values": {"volume": 23.89, "a": 4.443, "c": 7.261}, "vCPU_hours": 0.14, "longest_run": "Our DFT code, r²SCAN single point with band energies (3 atoms, 5×5×5 k-mesh, bands at 90 k-points): 17 s on 4 vCPUs (AMD EPYC 7R43)"}, {"method": "HSE06", "program": "our DFT code", "values": {"volume": 23.04, "a": 4.377, "c": 7.216}, "vCPU_hours": 0.16, "longest_run": "Our DFT code, HSE06 relaxation (3 atoms, 75 k-points, 4 steps): 15 s on 16 vCPUs (Intel Xeon)"}, {"method": "HSE06", "program": "VASP 6.6.1", "values": {"volume": 23.04, "a": 4.377, "c": 7.217}}, {"method": "HSE06+D3", "program": "our DFT code", "values": {"volume": 22.22, "a": 4.315, "c": 7.16}, "vCPU_hours": 0.16, "longest_run": "Our DFT code, HSE06 single point with band energies (3 atoms, 128 k-points, bands at 3 k-points): 11 s on 16 vCPUs (Intel Xeon)"}, {"method": "HSEsol", "program": "our DFT code", "values": {"volume": 22.31, "a": 4.322, "c": 7.167}, "vCPU_hours": 0.4, "longest_run": "Our DFT code, HSEsol relaxation (3 atoms, 75 k-points, 5 steps): 50 s on 16 vCPUs (Intel Xeon)"}, {"method": "PBE0", "program": "our DFT code", "values": {"volume": 23.03, "a": 4.376, "c": 7.216}, "vCPU_hours": 0.15, "longest_run": "Our DFT code, PBE0 single point with band energies (3 atoms, 128 k-points, bands at 3 k-points): 16 s on 16 vCPUs (Intel Xeon)"}, {"method": "r²SCAN0", "program": "our DFT code", "values": {"volume": 23.01, "a": 4.371, "c": 7.229}, "vCPU_hours": 0.15, "longest_run": "Our DFT code, r²SCAN0 single point with band energies (3 atoms, 128 k-points, bands at 2 k-points): 13 s on 16 vCPUs (Intel Xeon)"}, {"method": "r²SCANh", "program": "our DFT code", "values": {"volume": 23.08, "a": 4.375, "c": 7.234}, "vCPU_hours": 0.16, "longest_run": "Our DFT code, r²SCANh relaxation (3 atoms, 75 k-points, 4 steps): 13 s on 16 vCPUs (Intel Xeon)"}]}, "without_a_value": [{"methods": ["OFR2 in VASP"], "why": "Our set-up doesn't run it."}]}